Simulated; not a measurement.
{"formula": "Bi2S3", "space_group": "R-3m", "property": "Seebeck coefficient against doping and temperature", "of": {"carriers": "electrons"}, "method": {"name": "Boltzmann equation at a constant relaxation time, on r²SCAN's bands with spin–orbit coupling and without rVV10", "program": "The DFT code and BoltzTraP2 26.3.1", "known_error": "In our tests on 18 doped crystals with gaps under 1 eV in r²SCAN, it missed 76 measured coefficients by 24 μV/K in the median, and nine in ten by under 100. Our checks add no k-points between the lines that a note describes, so a value can occasionally be off by several times what they show, above all where many bands cross near an edge, as in a supercell."}, "notes": ["The undoped values hang on the gap, and the coefficient above all on the assumption that electrons and holes have the same relaxation time. At 300 K they hold only for a perfect crystal, since a real one's defects can outnumber so few carriers.", "Each mass is that of one parabolic band with as many electrons and the same conductivity or Seebeck coefficient. Those are of the electrons alone, and count the undoped crystal's own among them.", "While one sign of carrier conducts, the coefficient depends on how the relaxation time changes with energy, and not on its length. The second set of values has scattering in proportion to the density of states, which in doped crystals missed measurements by more, nearly always falling short, and sometimes had the wrong sign.", "The highest power factor is sought among the dopings of 10¹⁷ to 10²¹ per cm³ that give the coefficient the carriers' own sign, and leave the Fermi level within 0.5 eV of the gap.", "Doping only moves the Fermi level in the static crystal's bands, which is crude at 10²¹ per cm³. Phonon drag and polarons are left out, and whether the crystal can be so doped or so heated isn't calculated.", "The remaining notes are on the crystal's structure and ground state.", "The ground state's two gaps alone don't show whether spin–orbit coupling has inverted the bands.", "Without spin–orbit coupling, the gap in r²SCAN+rVV10 of a compound of Pb, Bi or Po can be far wider than the real one, as it is in PbTe and Bi₂Te₃.", "With spin–orbit coupling a gap in r²SCAN+rVV10 is usually too narrow, unless the bands are inverted, so it needn't be nearer the real one than the gap without."], "caution": "Some of these results are doubtful; see the notes after them.", "values": {"net_doping_per_cm3": [1e+18, 1e+19, 1e+20, 1e+21], "seebeck_coefficient_microvolt_per_K": {"300 K": [-332, -156, -57, null], "600 K": [-299, -249, -103, null], "900 K": [-107, -207, -139, null]}, "seebeck_coefficient_with_scattering_by_density_of_states_microvolt_per_K": {"300 K": [-268, -96, -18, null], "600 K": [-319, -174, -48, null], "900 K": [-236, -204, -80, null]}, "seebeck_coefficient_by_axis_microvolt_per_K": {"a": {"300 K": [-333, -158, -59, null], "600 K": [-324, -253, -106, null], "900 K": [-157, -229, -141, null]}, "c": {"300 K": [-310, -130, 19, null], "600 K": [13, -181, -10, null], "900 K": [349, 148, -50, null]}}, "conductivity_over_relaxation_time_1e18_per_ohm_m_s": {"300 K": [0.12, 1.1, 7.9, null], "600 K": [0.15, 0.95, 7.4, null], "900 K": [0.78, 1.2, 6.8, null]}, "conductivity_over_relaxation_time_by_axis_1e18_per_ohm_m_s": {"a": {"300 K": [0.17, 1.6, 12, null], "600 K": [0.21, 1.3, 11, null], "900 K": [1.1, 1.6, 10, null]}, "c": {"300 K": [0.027, 0.23, 0.65, null], "600 K": [0.034, 0.15, 0.54, null], "900 K": [0.23, 0.2, 0.46, null]}}, "undoped_seebeck_coefficient_microvolt_per_K": {"300 K": -329, "600 K": -147, "900 K": -86}, "undoped_seebeck_coefficient_with_scattering_by_density_of_states_microvolt_per_K": {"300 K": -590, "600 K": -338, "900 K": -238}, "undoped_seebeck_coefficient_by_axis_microvolt_per_K": {"a": {"300 K": -385, "600 K": -201, "900 K": -140}, "c": {"300 K": 108, "600 K": 300, "900 K": 369}}, "undoped_conductivity_over_relaxation_time_1e18_per_ohm_m_s": {"300 K": 0.00065, "600 K": 0.1, "900 K": 0.76}, "undoped_conductivity_over_relaxation_time_by_axis_1e18_per_ohm_m_s": {"a": {"300 K": 0.00087, "600 K": 0.14, "900 K": 1.0}, "c": {"300 K": 0.00022, "600 K": 0.033, "900 K": 0.24}}, "undoped_carriers_of_each_sign_per_cm3": {"300 K": 4000000000000000.0, "600 K": 7.6e+17, "900 K": 6.7e+18}, "fermi_level_above_the_conduction_band_bottom_eV": {"300 K": [-0.03, 0.05, 0.2, null], "600 K": [-0.11, 0.0, 0.18, null], "900 K": [-0.1, -0.05, 0.16, null]}, "conductivity_mass_in_electron_masses": {"300 K": [0.24, 0.25, 0.36, null], "600 K": [0.29, 0.3, 0.38, null], "900 K": [0.35, 0.35, 0.41, null]}, "seebeck_mass_in_electron_masses": {"300 K": [0.28, 0.3, 0.42, null], "600 K": [0.33, 0.34, 0.4, null], "900 K": [0.37, 0.37, 0.4, null]}, "highest_power_factor_over_relaxation_time_1e10_W_per_m_K2_s": {"300 K": 2.8, "600 K": 8.3, "900 K": 13}, "doping_at_that_power_factor_per_cm3": {"300 K": 2e+19, "600 K": 6e+19, "900 K": 9e+19}, "seebeck_coefficient_at_that_power_factor_microvolt_per_K": {"300 K": -107, "600 K": -135, "900 K": -146}, "gap_of_these_bands_eV": 0.38}, "structure": {"cell": {"a": 4.017, "c": 28.092}, "sites": [["Bi", "6c", 0, 0, 0.3997], ["S", "3a", 0, 0, 0], ["S", "6c", 0, 0, 0.216]], "relaxed_in": "r²SCAN+rVV10", "starting_structure": "a guess, made by putting other elements into another crystal's structure, and relaxing or resizing it with learned potentials"}, "ground_state": {"method": "r²SCAN+rVV10", "program": "dft", "energy_above_hull_meV_per_atom": 33, "magnetic_order": "none"}, "notes_on_the_results": {"notes": ["The undoped crystal's own electrons and holes change the coefficient by 10 μV/K or more up to 10¹⁸ per cm³ at 600 K and up to 10¹⁹ at 900 K, and the second set's often at heavier doping and lower temperature too. Those values hang on the gap, and on giving electrons and holes the same relaxation time. r²SCAN usually makes a gap too narrow. HSE06 gives these bands a gap of 0.61 eV.", "The bands have a gap of 0.38 eV, against a gap of 1.02 eV without spin–orbit coupling.", "Within 0.3 eV of their bottom, the conduction bands have minima at Γ (one valley).", "The sums count the calculated bands' states within 1.2 eV of the band edges, with BoltzTraP2's limit on the Fermi function's argument (fd._FD_XMAX) set to 60. For the second set, our script finds the mean squared velocity at each energy in bins of 0.005 meV, on up to eight randomly shifted k-meshes.", "BoltzTraP2 interpolated the bands from 1,166 k-points that symmetry leaves distinct, and misses further points near the edges by about 1 meV. The crystal's lattice planes lie up to 9.4 Å apart, so each k-point near a band edge was put on a line of 16 across the zone, at right angles to those planes. As a check, the sums were repeated with lines of half as many, and with a Fourier series that is smoother from one line to the next, each time with other random shifts. That changes the given tables of Seebeck coefficients and conductivities by 1% or less, with a coefficient's size taken as at least 86 μV/K and at most 500.", "A null Seebeck coefficient at one doping is where the Fermi level would lie over 0.5 eV beyond the gap, which wasn't calculated.", "The values without an axis are for grains of all orientations side by side. It can conduct under 5% as well along c as it does at best, so the coefficient there is of little use, and a few carriers of the other sign can set it.", "The remaining notes are on the crystal's structure and ground state.", "The crystal lies 33 meV per atom above another structure of this formula, a measured one (COD 9003474) in space group Pnma."]}, "run_times": {"this_property": ["r²SCAN single point, 2 runs (5 atoms): 3 s (100 k-points) and 5 s (392 k-points) on 4 vCPUs (AMD EPYC).", "r²SCAN single point with band energies, 2 runs (5 atoms, 100 k-points): 4 s (bands at 4 k-points) and 6 s (bands at 50 k-points) on 4 vCPUs (AMD EPYC).", "r²SCAN+SOC single point with band energies, 2 runs (5 atoms, 100 k-points): 5 s (bands at 48 k-points) and 13 s (bands at 131 k-points) on 16 vCPUs (AMD EPYC).", "r²SCAN+SOC single point with band energies (5 atoms, 100 k-points, bands at 34 k-points): 15 s on 4 vCPUs (AMD EPYC).", "r²SCAN+SOC single point with band energies, 4 runs (5 atoms, 100 k-points): from 33 s (bands at 247 k-points) to 90 s (bands at 246 k-points) on 4 vCPUs (Intel Xeon), summing to 4.0 min.", "BoltzTraP2, band interpolation and Boltzmann transport, 3 runs (5 atoms, 4 bands): from 10 s (590 irreducible k-points) to 14 s (1,166 irreducible k-points) on 4 vCPUs (AMD EPYC), summing to 37 s.", "BoltzTraP2, band interpolation and search for valleys (5 atoms, 4 bands, 185 irreducible k-points): 3 s on 4 vCPUs (AMD EPYC).", "Together these used 26 vCPU-minutes."]}}